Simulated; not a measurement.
{"formula": "V3W", "space_group": "Immm", "property": "electric field gradients and quadrupole couplings", "method": {"name": "r²SCAN", "program": "dft", "known_error": "In our tests on 74 crystals, 83 quadrupole couplings of various elements lay typically 10% from the measured ones, and within 25% four times in five, though small ones can be far off."}, "notes": ["The gradients are for atoms at rest. Vzz is the tensor's principal value of largest size. A coupling is the size of eQVzz/h, for the isotope's tabulated quadrupole moment Q (Stone, IAEA, INDC(NDS)-0833, 2021). A site's number counts its element's sites in the structure's order.", "Spin–orbit coupling is left out, which can move the gradients at and beside W. In our tests it moved some heavy elements' by next to nothing, and Bi's in Bi₂Se₃ by over half.", "We haven't compared a gradient at W with measurement, so the known error doesn't cover it."], "caution": "Some of these results are doubtful; see the notes after them.", "values": {"sites": {"V1": {"Vzz_1e21_V_per_m2": -1.72, "asymmetry": 0.62, "Vzz_axis": "along b", "isotope": "51V", "quadrupole_coupling_size_MHz": 2.16, "highest_NQR_line_MHz": 0.444}, "V2": {"Vzz_1e21_V_per_m2": -0.87, "asymmetry": 0.34, "Vzz_axis": "along c", "isotope": "51V", "quadrupole_coupling_size_MHz": 1.09, "highest_NQR_line_MHz": 0.23}, "W": {"Vzz_1e21_V_per_m2": 4.31, "asymmetry": 0.9}}}, "structure": {"cell": {"a": 3.038, "b": 4.304, "c": 8.511}, "sites": [["V", "2a", 0, 0, 0], ["V", "4j", 0.5, 0, 0.2517], ["W", "2c", 0.5, 0.5, 0]], "relaxed_in": "r²SCAN", "starting_structure": "a calculated one, made by putting other elements into a structure from the Materials Project or the Crystallography Open Database and relaxing it with the learned potential PET-OMat"}, "ground_state": {"method": "r²SCAN", "program": "dft", "energy_above_hull_meV_per_atom": 4, "magnetic_order": "none"}, "notes_on_the_results": {"notes": ["By Löwdin's projections, V1's d orbitals hold 3.99 electrons, and dxy + dx²−y² − (dxz + dyz)/2 − dz² is −0.02, with z along the axis of Vzz; V2's d orbitals hold 3.99 electrons, and dxy + dx²−y² − (dxz + dyz)/2 − dz² is −0.02, with z along the axis of Vzz. These counts move charge from anions to cations, so they compare only between sites with like neighbours, and to about 0.03 electron. A positive imbalance makes Vzz more positive, but uneven p orbitals, which aren't counted, often outweigh it.", "At W, a coarser mesh of k-points may change the gradient by up to a quarter, or by 0.04 × 10²¹ V/m² where it is small.", "Where the asymmetry is near 1, Vzz's sign and axis say little."]}, "run_times": {"this_property": ["r²SCAN single point with electric field gradients, 2 runs (4 atoms): 13 s (8,192 k-points) and 22 s (19,773 k-points) on 16 vCPUs (AMD EPYC).", "r²SCAN single point (4 atoms, 3,840 k-points): 44 s on 4 vCPUs (Intel Xeon).", "Together these used 12 vCPU-minutes."]}}